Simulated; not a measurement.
{"formula": "K2CaCu2Cl6", "space_group": "C2/m", "property": "band gap", "method": {"name": "HSE06, without phonons or spin–orbit coupling, but for the values that name the coupling", "program": "dft"}, "notes": ["Coordinates of k are in the reciprocal axes of the conventional cell.", "The remaining notes are on the crystal's structure and ground state.", "r²SCAN binds monovalent Cu in halides too weakly against divalent Cu and the metal, by 0.3 to 0.5 eV for each Cu atom in our tests against measurement. So it makes the real CuCl, CuBr and CuI unstable, and halides with less Cu too stable."], "values": {"band_gap_eV": 4.16, "gap_type": "indirect", "valence_top_at": "zone-boundary point k = (0, 0, 0.5)", "conduction_bottom_at": "Γ", "least_direct_gap_eV": 4.23, "least_direct_gap_at": "Γ", "band_gap_with_spin_orbit_eV": 4.14}, "structure": {"cell": {"a": 12.514, "b": 7.249, "c": 7.339, "beta": 120.87}, "sites": [["K", "4i", 0.2332, 0, 0.7009], ["Ca", "2a", 0, 0, 0], ["Cu", "4i", 0.4505, 0, 0.294], ["Cl", "4i", 0.2451, 0, 0.1323], ["Cl", "8j", 0.0599, 0.2491, 0.313]], "relaxed_in": "r²SCAN+rVV10", "starting_structure": "a calculated one from the Alexandria database"}, "ground_state": {"method": "r²SCAN+rVV10", "program": "dft", "energy_above_hull_meV_per_atom": 54, "band_gap_eV": 2.77, "magnetic_order": "none"}, "notes_on_the_results": {"notes": ["The gap with spin–orbit coupling is HSE06's, less the 0.02 eV that the coupling takes from the gap in r²SCAN on this structure."], "on_the_method": {"known_error": "In our tests on ten ionic halides to which it gave 4 to 6 eV, HSE06 was 1.1 to 2.6 eV narrower than the measured band gap."}}, "run_times": {"this_property": ["HSE06 single point with band energies (11 atoms, 36 k-points, bands at 4 k-points): 26 s on 16 vCPUs (Intel Xeon).", "r²SCAN single point, 2 runs (11 atoms): 9 s (36 k-points) and 16 s (5×5×5 k-mesh) on 4 vCPUs (Intel Xeon).", "r²SCAN single point with band energies (11 atoms, 36 k-points, bands at 85 k-points): 8 s on 16 vCPUs (Intel Xeon).", "r²SCAN single point with band energies (11 atoms, 36 k-points, bands at 21 k-points): 12 s on 4 vCPUs (Intel Xeon).", "r²SCAN+SOC single point with band energies (11 atoms, 36 k-points, with a search for the band edges over many further k-points): 12 s on 16 vCPUs (Intel Xeon).", "Together these used 15 vCPU-minutes.", "Of these, the runs added for a study of the band edges with spin–orbit coupling (methods run: r²SCAN, r²SCAN+SOC) used 7.8 vCPU-minutes.", "A calculation may also rest on runs that weren't added for it."]}}